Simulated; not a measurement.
{"title": "HF breaking the last Ge–Ge back bond of (*Ge)GeBr₃, with H₂O as the proton's relay, on Ge(111), with one H on each top Ge atom", "sort": "cleavage of the last back bond", "process": "chemical etching, by neutral molecules or atoms in a vacuum, with no ions, light or solvent", "equation": "(*Ge)GeBr₃ + HF(g) + H₂O(g) → *GeH + GeBr₃F(g) + H₂O(g)", "notation": "A star marks an atom that is bound to the rest of the solid, a dot a dangling bond, and (g) one molecule or atom in the gas.", "surface": "Ge(111), with one H on each top Ge atom. In place of one H, a further Ge atom with Br, Br and Br was bound to the surface.", "molecules": ["HF, hydrogen fluoride", "H₂O, water"], "series": [{"series": "A molecule breaks one of a surface atom's bonds (the etchant: HF; the surface: Ge(111), with one H on each top Ge atom; the site: 1; the bond: to *Ge (a back bond); the atom's end groups: Br₃; the atom's bonds to the solid: 1; the added atom: Ge)", "what_changes": "the proton's relay", "here": "H₂O"}, {"series": "A molecule breaks one of a surface atom's bonds (the etchant: HF; the proton's relay: H₂O; the surface: Ge(111), with one H on each top Ge atom; the site: 1; the bond: to *Ge (a back bond); the atom's bonds to the solid: 1; the added atom: Ge)", "what_changes": "the atom's end groups", "here": "Br₃"}], "method": {"slab": "The slab was cut from the bulk crystal, with 3 bilayers and an H-capped back. The lowest bilayer and its H are held. For this record DFT relaxed all but the 27 held atoms of the slab's 75 (Ge₅₅H₁₇Br₃), in a periodic cell of 12.00 by 12.00 Å at 120° (1.25 nm²) that is 27.5 Å high. The cell's sides and the held atoms' places were set beforehand, with our DFT code, another plane-wave PAW code.", "dft": "Plane-wave PAW DFT in VASP 6.6.1, with a cutoff of 500 eV, a 2×2 mesh of k-points shifted from Γ by 0.5 and 0.5 of a step, Gaussian smearing of 0.01 eV and a dipole correction. Each gas is one molecule in a box, at the same cutoff. The PAW datasets are VASP's Br_GW, F_GW_new, Ge_GW, Ge_d, H_GW and O_GW_new, whose projectors are applied in real space on slabs. Of an element's two, the one with the d shell as valence is for its atoms in the bonds that the search named, those that leave, those bound to N, O or F before the step, and a gas's. Structures were converged on r²SCAN+rVV10's own forces, to 0.045 eV/Å unless a doubt says otherwise, by our optimiser, in which a learned potential only chooses the next point. Each energy is then a single point from a fresh start, with its total moment held at a whole number. Where a closed shell on a slab had orbitals that polarise easily, or a narrow gap, a start with opposed moments was tried too, and a triplet if that won, if the gap was narrow or, in r²SCAN+rVV10, if one atom had filled and empty levels close together. A molecule with a small gap was tried at other total moments. Other methods began from r²SCAN+rVV10's moments, and on a slab kept an open shell's total. The lowest state is given, and that search can miss a lower one. The values in HSE06-D3(BJ), rev-vdW-DF2 and RPBE are such single points on r²SCAN+rVV10's structures, and not those methods' own minima or saddles. RPBE has no dispersion term, so can put a state that dispersion binds, as it does a large adsorbed molecule, far too high. Short launches in RPBE start each run, seed its spins, and print the charges of r²SCAN+rVV10's orbitals, which they then hold still. Their energies and forces, of which VASP can warn, aren't used. HSE06's exact exchange is on VASP's coarser grid (PRECFOCK = Fast), which by an estimate puts about 1% of such cases off by 0.02 to 0.05 eV, or over 10% of a small value.", "search": "Paths were searched with the potential PET-MAD (PET-MAD-S 1.6, learned from r²SCAN without spin), with D3(BJ) added. From 1 choice of reacting atoms it relaxed 179 poses with the bonds half made, tried to climb from 29 of them to saddles, and drove the bonds from 16 other starts, and found 29 paths, repeats included. 5 of the lowest paths were then tried in DFT. The record gives one that runs downhill from the gas if there is one, and otherwise the lowest, preferring those without side reactions. Each saddle has a negative curvature in DFT, and was followed down on both sides. A lower path, or another reaction altogether, may exist. Any barrier between the gas and the path's start wasn't searched for in DFT. Beside those counts, a second search from 40 new starts, with another learned potential, offered DFT one further path. The path that is given came from it. The lowest product was also sought by a second search, from new starts.", "clusters": "A value “on a cluster” is the slab's in HSE06-D3(BJ), plus the named method's less HSE06-D3(BJ)'s on H12Br3FGe5O, which is cut from each structure around the reacting atoms, with H on its 9 cut bonds. A gas is its own cluster. Those runs are PySCF's, all-electron and scalar-relativistic (X2C), with density fitting and no counterpoise correction. The functionals are in x2c-TZVPPall with added diffuse functions, and the VV10 and rVV10 terms are evaluated on densities that were converged without them. Whatever the cluster leaves out, such as most of a molecule's binding by dispersion, stays the hybrid's. As a test of the cut, the change from r²SCAN+rVV10 to HSE06-D3(BJ) in the barrier differs by 0.02 eV between cluster and slab, or 1% of that value. In six steps of deposition, ωB97M-V's values on a cluster lay a mean 0.07 eV (6%) from its values on the whole slab in our DFT code, mostly binding more, and 0.19 eV (25%) for one adsorption.", "zero_point_terms": "They are harmonic, from the vibrations of 13 atoms at and around the reacting bonds, with all the others held. DFT's are from central differences of 0.03 Å, which soften the turning of an X–H, so that a free H₂'s or HF's reads up to about 200i cm⁻¹. "}, "known_errors": ["Where 17 saddles from the same search were set against experiments, mostly for small molecules on silicon and metals, r²SCAN+rVV10's energy from the gas was off by 0.38 eV on average (70% of their mean size), and too low in 16. Against seven measured activation energies of eliminations from silanes, halodisilanes and germanes in the gas, r²SCAN+rVV10 with zero-point terms was off by 0.18 eV on average (8%), and missed our mark on the changes between like reactions (0.28 eV off, or about 100% of their mean size). On those molecules ωB97M-V (7%) and CCSD(T) (5%) met our marks. The highest step of one atom's removal didn't predict the measured activation energies of eight whole etches of Si and SiO₂, and missed our mark. Three of those, all by halogens or their atoms, had a stage for which no path to a stable product was found, and the other five were off by 0.8 eV on average (about 80%). These checks, and any counts of repeated searches, are from calculations in our DFT code, another code. The quickest 26 of 28 steps that were searched afresh in both codes had the same sort of outcome, though in one a search found only a part of the path. Their r²SCAN+rVV10 barriers and other energies differed by a mean 0.018 eV (under 2%), and by at most 0.05 eV but for two reaction energies (0.13 and 0.28 eV), whose searches probably found different products. The other 2 weren't compared.", "In a random 44 steps with a whole barrier, a harder search from another seed moved that by a mean 0.04 eV (3%), and lowered no highest saddle by over 0.05 eV, but in two it found only a barrier 0.3 or 0.5 eV (5 or 48%) higher. Of eight with a partial or stray path, it lowered one by 1.05 eV (75% of those barriers' mean). Of 11 with no barrier, it gave a saddle in one. ", "Energies are electronic ones, extrapolated to no smearing, with no zero-point, thermal or entropy terms and no spin–orbit coupling. They hold for this slab and coverage, and the slab's size wasn't varied for this case."], "doubts": ["Some of these results are doubtful; see the notes after them."], "reacting_bonds": {"mechanism_searched": "The reacting Ge atom gains F, and the Ge atom from which it parts gains H. The proton goes by way of H₂O, which takes it and gives up one of its own.", "site_and_mechanism": "by a relay", "bonds_to_form": ["Ge72–F76", "O78–H77", "Ge46–H79"], "bonds_to_break": ["F76–H77", "O78–H79", "Ge72–Ge46"]}, "outcome": "One saddle was found on the path.", "values": [{"quantity": "barrier", "definition": "The energy of the saddle less that of the adsorbed complex. The path itself starts 0.20 eV above the latter, and no barrier between those two was calculated.", "eV": {"r²SCAN+rVV10": 2.51, "HSE06-D3(BJ)": 2.87, "rev-vdW-DF2": 2.45, "RPBE": 2.71, "ωB97M-V on a cluster": 2.92}, "agreement": "The slab's 3 methods with dispersion span 0.42 eV, or 17% of r²SCAN+rVV10's value.", "zero_point_term_to_add_eV": {"r²SCAN+rVV10": -0.13}}, {"quantity": "saddle's energy from the gas", "definition": "The energy of the saddle less that of the reactants apart. It's negative where the saddle lies below the gas's level.", "eV": {"r²SCAN+rVV10": 1.62, "HSE06-D3(BJ)": 2.09, "rev-vdW-DF2": 1.62, "RPBE": 2.44, "ωB97M-V on a cluster": 2.2}, "agreement": "The slab's 3 methods with dispersion agree on the sign, and span 0.47 eV, or 29% of r²SCAN+rVV10's value. RPBE, without dispersion, has the same sign as r²SCAN+rVV10.", "zero_point_term_to_add_eV": {"r²SCAN+rVV10": 0.03}}, {"quantity": "reverse barrier", "definition": "The energy of the saddle less that of the path's end.", "eV": {"r²SCAN+rVV10": 1.65, "HSE06-D3(BJ)": 1.8, "rev-vdW-DF2": 1.47, "RPBE": 2.3, "ωB97M-V on a cluster": 2.14}, "agreement": "The slab's 3 methods with dispersion span 0.33 eV, or 20% of r²SCAN+rVV10's value.", "zero_point_term_to_add_eV": {"r²SCAN+rVV10": -0.01}}, {"quantity": "adsorption energy", "definition": "The energy of the adsorbed complex less that of the reactants apart. It's negative where the gas binds, before it reacts. Only places near the reacting sites were searched.", "eV": {"r²SCAN+rVV10": -0.9, "HSE06-D3(BJ)": -0.78, "rev-vdW-DF2": -0.84, "RPBE": -0.27, "ωB97M-V on a cluster": -0.72}, "agreement": "The slab's 3 methods with dispersion agree on the sign, and span 0.12 eV, or 13% of r²SCAN+rVV10's value. RPBE, without dispersion, has the same sign as r²SCAN+rVV10.", "zero_point_term_to_add_eV": {"r²SCAN+rVV10": 0.16}}, {"quantity": "reaction energy", "definition": "The energy of the products apart less that of the reactants apart. It's negative where the step releases energy. The surface after was relaxed from this path's end, and may not be in its lowest form.", "eV": {"r²SCAN+rVV10": 0.52, "HSE06-D3(BJ)": 0.94, "rev-vdW-DF2": 0.66, "RPBE": -0.09, "ωB97M-V on a cluster": 0.7}, "agreement": "The slab's 3 methods with dispersion agree on the sign, and span 0.42 eV, or 81% of r²SCAN+rVV10's value. RPBE, without dispersion, has the opposite sign to r²SCAN+rVV10.", "zero_point_term_to_add_eV": {"r²SCAN+rVV10": 0.0}}, {"quantity": "reaction energy before anything leaves", "definition": "The energy of the path's end less that of the reactants apart.", "eV": {"r²SCAN+rVV10": -0.03, "HSE06-D3(BJ)": 0.29, "rev-vdW-DF2": 0.15, "RPBE": 0.15, "ωB97M-V on a cluster": 0.07}, "agreement": "The slab's 3 methods with dispersion lie on both sides of zero, and span 0.32 eV. ωB97M-V on a cluster has the opposite sign to r²SCAN+rVV10.", "zero_point_term_to_add_eV": {"r²SCAN+rVV10": 0.04}}, {"quantity": "desorption energy of what leaves", "definition": "The energy of the products apart less that of the path's end. It includes the surface's relaxation afterwards, and no barrier to it was searched for.", "eV": {"r²SCAN+rVV10": 0.55, "HSE06-D3(BJ)": 0.66, "rev-vdW-DF2": 0.51, "RPBE": -0.24, "ωB97M-V on a cluster": 0.64}, "agreement": "The slab's 3 methods with dispersion agree on the sign, and span 0.15 eV, or 27% of r²SCAN+rVV10's value. RPBE, without dispersion, has the opposite sign to r²SCAN+rVV10.", "zero_point_term_to_add_eV": {"r²SCAN+rVV10": -0.04}}], "rate_constants": {"about": "log₁₀ of rates in s⁻¹ over one saddle at one site, by harmonic transition-state theory. Each takes its method's energies, and r²SCAN+rVV10's quantum vibrations of the atoms that the zero-point terms cover, with those under 50 cm⁻¹ raised to that. The spread is that of the methods with dispersion. It isn't the whole error, since tunnelling, other paths, anharmonic motion and the other atoms' entropy are left out. None is given where a barrier is too low for the theory, or from a molecule that the method binds by under 3kT. They haven't been checked against measurements, and aren't rates of growth or etching.", "tables": [{"of": "From the adsorbed complex over the saddle. The molecule can desorb instead, so this doesn't rank gases by how readily they react.", "rates": [{"celsius": 25, "log10_per_second": {"r²SCAN+rVV10": -28.8, "HSE06-D3(BJ)": -34.9, "rev-vdW-DF2": -27.8, "RPBE": -32.2, "ωB97M-V on a cluster": -35.7}, "spread_in_decades": 7.9}, {"celsius": 250, "log10_per_second": {"r²SCAN+rVV10": -11.6, "HSE06-D3(BJ)": -15.1, "rev-vdW-DF2": -11.0, "RPBE": null, "ωB97M-V on a cluster": -15.5}, "spread_in_decades": 4.5}, {"celsius": 600, "log10_per_second": {"r²SCAN+rVV10": -2.4, "HSE06-D3(BJ)": -4.5, "rev-vdW-DF2": -2.1, "RPBE": null, "ωB97M-V on a cluster": -4.7}, "spread_in_decades": 2.6}]}, {"of": "Backwards from the path's end over the saddle. The molecule can desorb instead, so this doesn't rank gases by how readily they react.", "rates": [{"celsius": 25, "log10_per_second": {"r²SCAN+rVV10": -16.7, "HSE06-D3(BJ)": -19.3, "rev-vdW-DF2": -13.6, "RPBE": null, "ωB97M-V on a cluster": -25.0}, "spread_in_decades": 11.4}, {"celsius": 250, "log10_per_second": {"r²SCAN+rVV10": -5.2, "HSE06-D3(BJ)": -6.7, "rev-vdW-DF2": -3.4, "RPBE": null, "ωB97M-V on a cluster": -9.9}, "spread_in_decades": 6.5}, {"celsius": 600, "log10_per_second": {"r²SCAN+rVV10": 0.9, "HSE06-D3(BJ)": 0.1, "rev-vdW-DF2": 2.0, "RPBE": null, "ωB97M-V on a cluster": -1.9}, "spread_in_decades": 3.9}]}]}, "notes": ["A separate search over sites and conformers found no product of this equation alone that lies more than 0.05 eV below this path's."], "states": {"about": "All of these are r²SCAN+rVV10's, unless a key names another method. An atom's number is its place in the cell, and a bonded neighbour is any atom within about 1.3 times the sum of the covalent radii, which at a saddle can be a mere contact. Energies count from the surface before the step, with any arriving gas far away. An imaginary wavenumber is from DFT's curvature along a direction that the optimiser's model gave, so its size is roughly a lower limit. Stiff vibrations are the harmonic ones above 1300 cm⁻¹, of the atoms around the reacting bonds alone. A slab's gap and edges are those of the whole thin slab at its k-points, surface states and underside included, so they aren't the material's own. Those points omit Γ, so they can overstate even the slab's gap, and serve only to compare states. Where a molecule has no bound empty level, its LUMO is a state of its box. The dipole is the whole cell's, and is positive where its positive end is on top. Bader's charges are left out where their basins were doubtful, and on a slab with covalent bonds between like atoms, where their signs can mislead. Hirshfeld's are on another scale, and are usually several times smaller. ", "in_order": [{"state": "the surface before the step", "is": "a minimum", "lengths_Å": {"Ge72–Ge46": 2.46}, "bonded_neighbours_Å": {"Ge46": "Ge40 2.45, Ge39 2.45, Ge37 2.45, Ge72 2.46", "Ge72": "Br75 2.32, Br73 2.32, Br74 2.32, Ge46 2.46"}, "hirshfeld_charges_e": {"Ge46": 0.01, "Ge72": 0.24}, "gap_eV": {"r²SCAN+rVV10": 1.49, "HSE06-D3(BJ)": 1.82}, "band_edges_from_the_vacuum_eV": {"r²SCAN+rVV10": {"highest_filled": -5.28, "lowest_empty": -3.79}, "HSE06-D3(BJ)": {"highest_filled": -5.46, "lowest_empty": -3.64}}, "dipole_e_Å": -0.41}, {"state": "the first arriving gas", "is": "a molecule of HF", "lengths_Å": {"F76–H77": 0.92}, "stiff_vibrations_per_cm": [4055], "bonded_neighbours_Å": {"F76": "H77 0.92", "H77": "F76 0.92"}, "hirshfeld_charges_e": {"F76": -0.22, "H77": 0.22}, "homo_lumo_gap_eV": {"r²SCAN+rVV10": 9.72, "HSE06-D3(BJ)": 10.73}}, {"state": "the second arriving gas", "is": "a molecule of H₂O", "lengths_Å": {"O78–H79": 0.96}, "stiff_vibrations_per_cm": [1629, 3778, 3882], "bonded_neighbours_Å": {"O78": "H79 0.96, H80 0.96", "H79": "O78 0.96"}, "hirshfeld_charges_e": {"O78": -0.31, "H79": 0.15}, "homo_lumo_gap_eV": {"r²SCAN+rVV10": 7.19, "HSE06-D3(BJ)": 7.95}}, {"state": "the adsorbed complex", "is": "a minimum off the path, the lowest that was found with the gas whole, which may lie at another site", "energy_eV": -0.9, "lengths_Å": {"O78–H77": 1.51, "F76–H77": 0.98, "O78–H79": 0.97, "H80–Br73": 2.52, "H79–Br74": 2.52}, "stiff_vibrations_per_cm": [1644, 2931, 3659, 3705], "bonded_neighbours_Å": {"Br73": "Ge72 2.36", "Br74": "Ge72 2.35", "F76": "H77 0.98", "H77": "F76 0.98", "O78": "H79 0.97, H80 0.97", "H79": "O78 0.97", "H80": "O78 0.97"}, "hirshfeld_charges_e": {"Br73": -0.07, "Br74": -0.07, "F76": -0.21, "H77": 0.12, "O78": -0.22, "H79": 0.13, "H80": 0.13}, "gap_eV": {"r²SCAN+rVV10": 1.31, "HSE06-D3(BJ)": 1.71}, "dipole_e_Å": -0.22}, {"state": "the path's start", "is": "a minimum", "energy_eV": -0.7, "lengths_Å": {"Ge72–F76": 2.73, "O78–H77": 1.47, "Ge46–H79": 5.85, "F76–H77": 0.99, "O78–H79": 0.96, "Ge72–Ge46": 2.5}}, {"state": "the saddle", "is": "a saddle", "energy_eV": 1.62, "lengths_Å": {"Ge72–F76": 1.86, "O78–H77": 0.99, "Ge46–H79": 1.88, "F76–H77": 1.73, "O78–H79": 1.38, "Ge72–Ge46": 2.92}, "angles_deg": {"H77–F76–Ge72": 96, "Ge46–Ge72–F76": 83, "F76–H77–O78": 135, "H79–O78–H77": 93, "O78–H79–Ge46": 145, "Ge72–Ge46–H79": 45}, "imaginary_wavenumber_per_cm": 1092, "stiff_vibrations_per_cm": [1603, 3322, 3588], "bonded_neighbours_Å": {"Ge46": "H79 1.88, Ge39 2.45, Ge40 2.48, Ge37 2.49, Ge72 2.92", "Ge72": "F76 1.86, Br73 2.30, Br75 2.37, Br74 2.42, Ge46 2.92", "F76": "Ge72 1.86", "H77": "O78 0.99", "O78": "H80 0.98, H77 0.99", "H79": "Ge46 1.88"}, "hirshfeld_charges_e": {"Ge46": 0.03, "Ge72": 0.32, "F76": -0.23, "H77": 0.13, "O78": -0.14, "H79": 0.03}, "gap_eV": {"r²SCAN+rVV10": 0.75, "HSE06-D3(BJ)": 1.13}, "dipole_e_Å": -0.42}, {"state": "the path's end", "is": "a minimum", "energy_eV": -0.03, "lengths_Å": {"Ge72–F76": 1.73, "O78–H77": 0.97, "Ge46–H79": 1.54, "F76–H77": 2.25, "O78–H79": 4.57, "Ge72–Ge46": 4.44}, "stiff_vibrations_per_cm": [1617, 2095, 3722, 3844], "bonded_neighbours_Å": {"Ge46": "H79 1.54, Ge40 2.43, Ge39 2.43, Ge37 2.44", "Ge72": "F76 1.73, Br74 2.26, Br75 2.26, Br73 2.27", "F76": "Ge72 1.73", "H77": "O78 0.97", "O78": "H80 0.96, H77 0.97", "H79": "Ge46 1.54"}, "hirshfeld_charges_e": {"Ge46": 0.04, "Ge72": 0.42, "F76": -0.19, "H77": 0.12, "O78": -0.29, "H79": -0.08}, "gap_eV": {"r²SCAN+rVV10": 1.07, "HSE06-D3(BJ)": 1.58}, "dipole_e_Å": 0.09}, {"state": "the surface after the step", "is": "a minimum", "lengths_Å": {"Ge46–H79": 1.54}, "stiff_vibrations_per_cm": [2036], "bonded_neighbours_Å": {"Ge46": "H79 1.54, Ge39 2.44, Ge40 2.44, Ge37 2.44", "H79": "Ge46 1.54"}, "hirshfeld_charges_e": {"Ge46": 0.05, "H79": -0.06}, "gap_eV": {"r²SCAN+rVV10": 1.49, "HSE06-D3(BJ)": 1.82}, "band_edges_from_the_vacuum_eV": {"r²SCAN+rVV10": {"highest_filled": -4.69, "lowest_empty": -3.2}, "HSE06-D3(BJ)": {"highest_filled": -4.87, "lowest_empty": -3.05}}, "dipole_e_Å": 0.0}, {"state": "the first leaving gas", "is": "a molecule of GeBr₃F", "lengths_Å": {"Ge72–F76": 1.72}, "bonded_neighbours_Å": {"Ge72": "F76 1.72, Br73 2.26, Br74 2.26, Br75 2.26", "F76": "Ge72 1.72"}, "hirshfeld_charges_e": {"Ge72": 0.41, "F76": -0.23}, "homo_lumo_gap_eV": {"r²SCAN+rVV10": 4.38, "HSE06-D3(BJ)": 5.29}}, {"state": "the second leaving gas", "is": "a molecule of H₂O", "lengths_Å": {"O78–H77": 0.96}, "stiff_vibrations_per_cm": [1636, 3782, 3887], "bonded_neighbours_Å": {"H77": "O78 0.96", "O78": "H77 0.96, H80 0.96"}, "hirshfeld_charges_e": {"H77": 0.15, "O78": -0.31}, "homo_lumo_gap_eV": {"r²SCAN+rVV10": 7.19, "HSE06-D3(BJ)": 7.96}}]}, "structures": {"about": "Positions in Å of the reacting groups and the atoms that hold them, with the vacuum along +z. The minima and saddles are r²SCAN+rVV10's. The slab is periodic in its plane, so two bonded atoms may be printed a cell apart.", "the path's start": "Ge37 1.99 8.09 14.12; Ge39 4.00 4.58 14.13; Ge40 6.03 8.09 14.11; Ge46 4.02 6.93 14.86; Ge72 4.17 6.98 17.36; Br73 4.34 4.94 18.47; Br74 6.07 8.11 18.14; Br75 2.47 8.21 18.47; F76 1.90 5.67 16.61; H77 1.34 5.52 17.42; O78 0.57 5.41 18.66; H79 -0.36 5.61 18.51; H80 0.93 6.18 19.14", "the saddle": "Ge37 2.00 8.09 14.12; Ge39 4.02 4.57 14.10; Ge40 6.00 8.09 14.20; Ge46 4.00 6.86 14.97; Ge72 4.52 6.51 17.82; Br73 6.68 5.92 18.39; Br74 4.70 8.93 17.82; Br75 3.17 6.44 19.76; F76 4.08 4.74 17.45; H77 2.39 5.02 17.23; O78 1.84 5.79 16.94; H79 2.94 6.49 16.48; H80 1.60 6.24 17.77", "the path's end": "Ge37 1.99 8.08 14.07; Ge39 4.00 4.62 14.07; Ge40 6.01 8.08 14.04; Ge46 4.01 6.93 14.82; Ge72 3.42 6.28 19.17; Br73 5.63 6.80 19.14; Br74 2.16 8.05 18.55; Br75 2.81 5.40 21.16; F76 3.25 5.02 17.98; H77 1.07 4.49 17.82; O78 0.45 5.02 18.33; H79 4.07 6.96 16.35; H80 -0.18 4.38 18.69"}, "notes_on_the_results": {"doubts": ["Another proposed path, which might be lower, came to nothing in DFT. It reacted in another way first."]}, "run_times": ["relaxations with the learned potential PET-MAD and D3(BJ) (75 atoms): 41 s on 8 vCPUs (Intel Xeon).", "search for the step's paths with the learned potential PET-MAD and D3(BJ) (80 atoms): 2,190 s on 16 vCPUs (Intel Xeon).", "starts for a second search with the learned potential PET-MAD and D3(BJ) (80 atoms): 236 s on 8 vCPUs (Intel Xeon).", "searches for saddles and their ends with a learned potential, and not DFT (80 atoms): 101 s on one shared H100.", "single points on a second search's paths with the learned potential PET-MAD and D3(BJ) (80 atoms): 43 s on 4 vCPUs (Intel Xeon).", "search for the lowest product with the learned potential PET-MAD and D3(BJ), 2 runs (77 to 80 atoms): 77 to 78 s each on 16 vCPUs (AMD EPYC).", "first guesses at the step's saddles with the learned potential PET-MAD and D3(BJ) (77 atoms): 197 s on 16 vCPUs (AMD EPYC).", "relaxations with a learned potential, and not DFT (72 atoms): 26 s on one shared H100.", "checks of the proposed structures with the learned potential PET-MAD and D3(BJ) (77 atoms): 30 s on 8 vCPUs (AMD EPYC).", "single points of a molecule or a capped cluster in HSE06-D3(BJ), ωB97M-V, r²SCAN+rVV10, in a triple-zeta basis, in PySCF, 4 runs (17 to 22 atoms): 187 to 301 s each on 16 vCPUs (AMD EPYC, Intel Xeon).", "single points of a molecule or a capped cluster in HSE06-D3(BJ), ωB97M-V, r²SCAN+rVV10, in a triple-zeta basis, in PySCF, 5 runs (2 to 14 atoms): 10 to 83 s each on 8 vCPUs (AMD EPYC)."]}